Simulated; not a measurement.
{"formula": "Y(HCO2)3", "space_group": "R3m", "property": "effective masses", "method": {"name": "r²SCAN without spin–orbit coupling or phonons, as the bare bands' conductivity masses, averaged over each edge's carriers at 300 K", "program": "The DFT code and BoltzTraP2 26.3.1", "known_error": "In our tests against HSE06 with spin–orbit coupling, r²SCAN's mean masses were 8% off for the electrons of 12 semiconductors and 13% off for the holes of nine, which were mostly too light."}, "notes": ["A carrier's mass is the harmonic mean over directions.", "The distance to the next band is the least at one k-point, among the states within 0.1 eV of the edge.", "Coordinates of k are in the reciprocal axes of the conventional cell.", "The remaining notes are on the crystal's structure and ground state.", "The gap in r²SCAN is typically 20 to 30% too narrow, by our tests."], "structure": {"cell": {"a": 10.361, "c": 3.963}, "sites": [["Y", "3a", 0, 0, 0], ["H", "9b", 0.1612, 0.8388, 0.4754], ["C", "9b", 0.1796, 0.8204, 0.2119], ["O", "9b", 0.1315, 0.8685, 0.9831], ["O", "9b", 0.2492, 0.7508, 0.1608]], "relaxed_in": "r²SCAN", "starting_structure": "a calculated one from the Materials Project"}, "values": {"electron_mass_mₑ": 1.3, "electron_masses_by_direction_mₑ": {"in the ab plane": 1.2, "along c": 1.6}, "electron_density_of_states_mass_mₑ": 2.1, "effective_density_of_conduction_states_at_300_K_per_cm3": 7.6e+19, "conduction_bottom_at": "zone-boundary point k = (0, 1, 0.5)", "distance_to_the_next_conduction_band_eV": 0.0, "hole_mass_mₑ": 2.1, "hole_masses_by_direction_mₑ": {"in the ab plane": 34, "along c": 0.71}, "hole_density_of_states_mass_mₑ": 12, "effective_density_of_valence_states_at_300_K_per_cm3": 1e+21, "valence_top_at": "zone-boundary point k = (0, 1, 0.5)", "distance_to_the_next_valence_band_eV": 0.0}, "ground_state": {"method": "r²SCAN", "program": "dft", "energy_above_hull_meV_per_atom": 129, "magnetic_order": "none"}, "notes_on_the_results": {"notes": ["Two bands meet at the conduction bottom.", "Two bands meet at the valence top."]}, "run_times": {"this_property": ["r²SCAN single point with band energies (13 atoms, 112 k-points, bands at 72 k-points): 12 s on 4 vCPUs (AMD EPYC).", "r²SCAN single point with band energies, 4 runs (13 atoms, 112 k-points): from 7 s (bands at 253 k-points) to 11 s (bands at 320 k-points) on 16 vCPUs (AMD EPYC), summing to 36 s.", "BoltzTraP2, band interpolation and Boltzmann transport (13 atoms, 5 bands, 468 irreducible k-points): 9 s on 4 vCPUs (Intel Xeon).", "Together these used 11 vCPU-minutes."]}}